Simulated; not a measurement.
{"formula": "Ti3Rh2Pd3", "space_group": "P-62m", "property": "Bader charges", "method": {"name": "r²SCAN, with Bader's analysis of the density", "program": "our DFT code", "known_error": "In our tests on over 100 crystals, our DFT code's and VASP's mean charges of an element differed by 0.01 e in the median, and by about 0.3 e at most, in perchlorates, where our DFT code's match a calculation with all the electrons."}, "notes": ["A Bader charge is not an oxidation state: in a salt it's usually smaller, and in an alloy it also counts how the atoms share the space.", "Our own script averages the atoms' charges, and gives any maximum of the density on a bond between two like atoms of a non-metal or metalloid to those atoms.", "Electrons between the atoms, as in an electride, count as an atom's unless the density has a maximum there."], "values": {"mean_charges_e": {"Ti": 1.5, "Rh": -1.23, "Pd": -0.68}, "mean_basin_volumes_Å3": {"Ti": 9.6, "Rh": 18.5, "Pd": 18.6}}, "structure": {"cell": {"a": 6.935, "c": 2.921}, "sites": [["Ti", "3f", 0.3992, 0, 0], ["Rh", "2d", "1/3", "2/3", 0.5], ["Pd", "3g", 0.7712, 0, 0.5]], "relaxed_in": "r²SCAN", "starting_structure": "a calculated one from the Alexandria database"}, "ground_state": {"method": "r²SCAN", "program": "our DFT code", "energy_above_hull_meV_per_atom": 73, "magnetic_order": "none"}, "run_times": {"this_property": ["Our DFT code, r²SCAN single point with Bader charges (8 atoms, 833 k-points): 33 s on 4 vCPUs (AMD EPYC)."]}}